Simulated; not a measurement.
{"formula": "Er2O2S", "space_group": "P-3m1", "property": "lattice thermal conductivity", "of": {"temperature_K": 600}, "method": {"name": "the phonons' Boltzmann equation with three-phonon, four-phonon and isotope scattering, and wave-like tunnelling between branches, on forces from r²SCAN", "program": "Our DFT code, phono3py 4.13 and FourPhonon 1.3, with our own scripts for the force constants", "known_error": "In our test of r²SCAN near 300 K on 44 crystals that are bonded in three dimensions, it lay typically 13% above single crystals' measured values and 50% above polycrystals', and one in ten was off by a factor of 2."}, "notes": ["The crystal is taken as perfectly ordered, and any mixing of its elements on one kind of site, as in a solid solution, would usually lower the conductivity, and greatly if their masses differ widely.", "The conductivity is a mean over directions, for the perfect lattice as it is at 0 K, whether or not that survives to this temperature.", "The force constants were fitted to the forces in 114 randomly displaced supercells, with Born charges found by perturbation theory in our DFT code with r²SCAN.", "The strongest bonds set the cubic forces' share, which says little of a loosely held atom.", "The carriers' medians are weighted by the heat that each mode carries, and that of the free path needn't be the product of the other two. These medians follow whichever modes still carry the heat, so more scattering can raise them.", "Branches are counted from the lowest at each wavevector.", "The phonons' mesh has 2,601 wavevectors, and a listed mode's share of the heat is that of all its equivalent wavevectors together. The modes nearest Γ also stand for the longer waves that the mesh misses, so their shares, and those of the lowest frequencies, depend on the mesh.", "Tunnelling between branches is in the conductivity, and is left out of the shares of the heat and of the medians.", "The grains' walls are taken to scatter every phonon. The values by axis within one grain have the bulk crystal's tunnelling.", "The 4f levels of Er, which scatter phonons and hold heat in a real crystal, are left out.", "Wavevectors q are in the reciprocal axes of the conventional cell.", "Our tests of these vibrations against measurement had no crystal with a partly filled 4f shell in the core.", "The remaining notes are on the crystal's structure and ground state.", "Er is calculated as trivalent, with its 4f electrons held in the core, so their moment and levels are left out. Its PAW file is pslibrary's, regenerated with an added f projector that was set by agreement with VASP.", "The gap in r²SCAN is usually too narrow, but the 4f levels that are left out, above all Pr's and Tb's, can really lie inside a wide gap, and make the real one narrower still."], "structure": {"cell": {"a": 3.739, "c": 6.522}, "sites": [["Er", "2d", "1/3", "2/3", 0.2836], ["O", "2d", "1/3", "2/3", 0.6289], ["S", "1a", 0, 0, 0]], "relaxed_in": "r²SCAN", "starting_structure": "a calculated one from the Materials Project"}, "values": {"conductivity_W_per_m_K": 7.3, "conductivity_by_axis_W_per_m_K": {"a": 8.2, "b": 8.2, "c": 5.5}, "isotopically_pure_conductivity_W_per_m_K": 7.4, "conductivity_in_100_nm_grains_W_per_m_K": 5.0, "conductivity_by_axis_within_one_100_nm_grain_W_per_m_K": {"a": 6.0, "b": 6.0, "c": 3.0}, "frequency_below_which_heat_is_carried_in_100_nm_grains_cm-1": {"50%": 87, "90%": 184}, "percent_of_heat_by_the_lowest_three_branches_in_100_nm_grains": 73, "lattice_thermal_diffusivity_mm2_per_s": 2.9, "isochoric_heat_capacity_MJ_per_m3_K": 2.5, "heat_carriers": {"median_free_path_nm": 27, "median_speed_km_per_s": 2.6, "median_lifetime_ps": 10, "percent_of_heat_capacity_that_carries_half_the_heat": 1.8}, "frequency_below_which_heat_is_carried_cm-1": {"50%": 70, "90%": 154}, "percent_of_heat_by_frequency_cm-1": {"0 to 25": 6, "25 to 50": 26, "50 to 75": 21, "75 to 100": 20, "100 to 125": 11, "125 to 150": 6, "150 to 175": 3, "175 to 200": 2, "200 to 225": 1, "225 to 250": 1, "over 250": 4}, "percent_of_heat_by_branch": {"1": 27, "2": 24, "3": 31, "4": 6, "5": 5, "6": 2, "7 to 15": 6}, "modes_that_carry_the_most_heat": [{"branch": 3, "at": "q = (1/17, 0, 0)", "equivalent_wavevectors": 6, "frequency_cm-1": 32, "speed_km_per_s": 5.2, "lifetime_ps": 58, "percent_of_heat": 5.0}, {"branch": 3, "at": "q = (0, 0, 1/9)", "equivalent_wavevectors": 2, "frequency_cm-1": 29, "speed_km_per_s": 5.1, "lifetime_ps": 170, "percent_of_heat": 4.8}, {"branch": 1, "at": "q = (1/17, 0, 0)", "equivalent_wavevectors": 6, "frequency_cm-1": 17, "speed_km_per_s": 2.8, "lifetime_ps": 110, "percent_of_heat": 2.6}, {"branch": 3, "at": "q = (1/17, 0, 1/9)", "equivalent_wavevectors": 6, "frequency_cm-1": 45, "speed_km_per_s": 5.2, "lifetime_ps": 35, "percent_of_heat": 2.5}, {"branch": 1, "at": "q = (0, 1/17, 1/9)", "equivalent_wavevectors": 6, "frequency_cm-1": 25, "speed_km_per_s": 3.0, "lifetime_ps": 84, "percent_of_heat": 2.0}, {"branch": 3, "at": "q = (1/17, 1/17, 1/9)", "equivalent_wavevectors": 12, "frequency_cm-1": 62, "speed_km_per_s": 4.8, "lifetime_ps": 16, "percent_of_heat": 1.6}, {"branch": 2, "at": "q = (1/17, 0, 1/9)", "equivalent_wavevectors": 6, "frequency_cm-1": 25, "speed_km_per_s": 3.0, "lifetime_ps": 58, "percent_of_heat": 1.4}, {"branch": 3, "at": "q = (0, 1/17, 1/9)", "equivalent_wavevectors": 6, "frequency_cm-1": 43, "speed_km_per_s": 5.0, "lifetime_ps": 20, "percent_of_heat": 1.4}], "heat_capacity_weighted_anharmonic_linewidth_percent_of_frequency": 2.5, "cubic_forces_at_classical_thermal_displacements_percent_of_harmonic": 20, "four_phonon_percent_of_heat_carrying_phonons_scattering": 8, "tunnelling_percent_of_conductivity": 2}, "ground_state": {"method": "r²SCAN", "program": "our DFT code", "energy_above_hull_meV_per_atom": 0, "magnetic_order_without_4f_moments": "none"}, "notes_on_the_results": {"notes": ["The conductivity would be 9% higher without four-phonon scattering, and 2% lower in the relaxation-time approximation.", "Our own correction for the longest sound waves, which phono3py's mesh samples poorly, gives 9% of the conductivity.", "Tunnelling isn't calculated again for the mean values without four-phonon scattering, with one isotope of each element and in grains, but is held at 0.16 W/(m K).", "By the fitted force constants, the lowest optical mode at Γ is 107 cm⁻¹, moving the atoms mostly perpendicular to c, with 98% of its kinetic energy on Er; and the lowest mode of the waves that double the cell, at A, is 63 cm⁻¹, moving the atoms mostly perpendicular to c, with 93% of its kinetic energy on Er.", "A separate calculation of its harmonic spectrum, by frozen waves, found no imaginary mode at its own wavevectors."]}, "run_times": {"this_property": ["Drawing of randomly displaced supercells: 1 s on 4 vCPUs (AMD EPYC).", "Our DFT code, r²SCAN single point, 118 runs: from 6 s (20 atoms, 2×2×2 k-mesh) to 30 s (30 atoms, 18 k-points) on 4 vCPUs (AMD EPYC), summing to 24 min.", "Our DFT code, r²SCAN DFPT permittivity and Born charges with their ground state (5 atoms, 144 k-points, 144-point k-mesh for the field's response in a reduced basis, 400-point k-mesh for the sum of the electric susceptibility): 56 s on 4 vCPUs (AMD EPYC).", "phono3py and FourPhonon, phonon Boltzmann transport with three-phonon scattering and randomly sampled four-phonon processes, after a fit of force constants to given forces (5 atoms, 2,601 three-phonon q-points): 2.6 min on 16 vCPUs (AMD EPYC).", "Together these used 2.3 vCPU-hours."]}}